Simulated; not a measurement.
{"title": "On α-AlF₃(01-12) with one added AlF₃ unit, one Al atom takes 2 NH₃", "sort": "ligand addition", "process": "A model of a step in thermal atomic layer etching. Materials and reagents are varied systematically, so this pair needn't be a known or workable etch.", "surface": "α-AlF₃(01-12) with one added AlF₃ unit. The reacting atom is the added Al. It starts with 5 F as neighbours, of which 1 F is terminal.", "notation": "Each energy is that of its equation's right side less the left, so it's negative where energy is released. What isn't in square brackets is a gas.", "series": [{"series": "On fluorides and fluorinated surfaces, a metal atom takes 2 NH₃", "what_changes": "the surface", "here": "α-AlF₃(01-12) with one added AlF₃ unit"}, {"series": "On surfaces of AlF₃, a metal atom takes 2 NH₃", "what_changes": "the face or the site", "here": "α-AlF₃(01-12) with one added AlF₃ unit"}, {"series": "On α-AlF₃(01-12) with one added AlF₃ unit, one Al atom takes 2 of a neutral base", "what_changes": "the ligand", "here": "NH₃"}, {"series": "On α-AlF₃(01-12) with one added AlF₃ unit, one Al atom takes one NH₃ after another", "what_changes": "their number", "here": 2}], "method": {"slab": "The slab was cut from the crystal, at r²SCAN+rVV10's lattice, as a stoichiometric and nonpolar one whose ending the learned potential PET-MAD chose. Both its sides were relaxed in r²SCAN+rVV10 before its lowest atoms were held. One formula unit was then put on top, in the lowest place that the potential found, as a model of a rough surface. For this record DFT relaxed all but the 56 held atoms of the slab's 196 (Al₄₉F₁₄₇), in a periodic cell of 13.87 by 13.87 Å at 88° (1.92 nm²) that is 32.5 Å high.", "dft": "Plane-wave PAW DFT in our DFT code, with a cutoff of 570 eV (around which the plane waves fade out), the Γ point alone, Gaussian smearing of 0.02 eV and a dipole correction. Each gas is one molecule in a box, at the same cutoff. Structures were converged on r²SCAN+rVV10's own forces, to 0.03 eV/Å unless a doubt says otherwise, by our optimiser, in which a learned potential only chooses the next point. Each energy is then a single point with a search for lower electronic states, magnetic ones included. The values in HSE06-D3(BJ), rev-vdW-DF2, RPBE and ωB97M-V are such single points on r²SCAN+rVV10's structures, and not those methods' own minima or saddles. RPBE has no dispersion term, so can put a state that dispersion binds, as it does a large adsorbed molecule, far too high.", "search": "Each changed surface was searched with the potential PET-MAD-S 1.6, learned from r²SCAN without spin, with D3(BJ) added, in 144 to 480 relaxations from random starts, short hot dynamics, ligands placed anew and hops of anions. Only forms in which every ligand is whole and bonded to the reacting atom, and no other metal atom has moved by over 1.6 Å, were counted. Those counts include a deeper search, from new starts and with more moves of anions, for the surface with 2 NH₃ on its Al atom and the surface without its Al atom and 3 F. The vacancy was also searched without the limit on moves, which gained 0.1 eV at most. More starts were then made from these states' forms and their relatives' (with other ligands, or more or fewer, on this slab or a like one), and most were first relaxed and ranked with a second learned potential. Such a start led DFT to the given form of [the surface with 1 NH₃ on its Al atom]. This record's counts and times leave out that ranking, and the starts that weren't kept. Molecules' shapes and spins were searched with the learned potential OrbMol-v2. DFT relaxed the lowest one or few of each, and its own lowest is given. A lower form may exist.", "crystal": "The bulk crystal is AlF₃ in the space group R-3c, relaxed in r²SCAN+rVV10, with a 5×5×5 mesh of k-points."}, "known_errors": ["This sort of step hasn't been checked against measurements on surfaces.", "A search with twice the effort and another seed led DFT to a form of one of the changed surfaces over 0.1 eV lower in 11 of 46 repeated cases (by up to 1.33 eV). Those repeats were made without any deeper search. On halides, slabs with 1.5 to 2.1 times the atoms changed 12 cases' energies by 0.076 eV on average (2.1% of their mean size), and by at most 0.22. VASP, on the same structures and where it found the same total moments, changed 26 cases' energies by 0.035 eV on average (1.3% of their mean size), and by at most 0.18. A finer k-mesh changed 24 cases' energies by 0.007 eV on average (0.2% of their mean size), and by at most 0.08.", "With two or more ligands on the atom, one search alone can miss a far lower form. ", "Molecules and crystals passed our check of the changes between like cases, against measured or tabulated enthalpies, which include the vibrations that these energies lack. r²SCAN+rVV10's mean errors, with their shares of the enthalpies' mean size, were 0.17 eV (5%) for 19 sublimations of halides, 0.10 eV (9%) for 13 gaseous dimers and adducts, 0.31 eV (33%) for 9 gas reactions that each exchange two to four F for Cl (half of it from InF₃ alone) and 0.33 eV (35%) for 4 reactions that form gaseous acetylacetonates. In the first two groups its values mostly lie above the enthalpies. On r²SCAN+rVV10's structures the four shares were 4, 8, 50 and 52% in HSE06-D3(BJ); 11, 10, 39 and 46% in rev-vdW-DF2; 43, 42, 41 and 53% in RPBE; 4, 5, 35 and 24% in ωB97M-V.", "Energies are electronic ones, extrapolated to no smearing, with no zero-point, thermal or entropy terms and no spin–orbit coupling. They hold for this slab and coverage, and the slab's size wasn't varied for this case.", "These are differences between minima. No barrier was calculated, nor any decomposition of the ligands, and each gas is the one written molecule, though some would condense or form larger ones."], "values": [{"quantity": "energy to take up the last ligand", "definition": "[the surface with 1 NH₃ on its Al atom] + NH₃ → [the surface with 2 NH₃ on its Al atom]", "eV": {"r²SCAN+rVV10": -1.45, "HSE06-D3(BJ)": -1.31, "rev-vdW-DF2": -1.29, "RPBE": -0.79, "ωB97M-V": -1.41}, "agreement": "The 4 methods with dispersion agree on the sign, and span 0.16 eV, or 11% of r²SCAN+rVV10's value. RPBE, without dispersion, has the same sign as r²SCAN+rVV10."}, {"quantity": "energy for the atom to leave with its ligands", "definition": "[the surface with 2 NH₃ on its Al atom] → [the surface without its Al atom and 3 F] + AlF₃(NH₃)₂", "eV": {"r²SCAN+rVV10": 3.67, "HSE06-D3(BJ)": 3.32, "rev-vdW-DF2": 3.15, "RPBE": 1.7, "ωB97M-V": 3.51}, "agreement": "The 4 methods with dispersion agree on the sign, and span 0.52 eV, or 14% of r²SCAN+rVV10's value. RPBE, without dispersion, has the same sign as r²SCAN+rVV10."}, {"quantity": "energy for the atom to leave as its plain halide", "definition": "[the starting surface] → [the surface without its Al atom and 3 F] + AlF₃", "eV": {"r²SCAN+rVV10": 3.51, "HSE06-D3(BJ)": 3.19, "rev-vdW-DF2": 2.85, "RPBE": 1.82, "ωB97M-V": 3.32}, "agreement": "The 4 methods with dispersion agree on the sign, and span 0.66 eV, or 19% of r²SCAN+rVV10's value. RPBE, without dispersion, has the same sign as r²SCAN+rVV10."}, {"quantity": "energy of the whole removal from this site", "definition": "[the starting surface] + 2 NH₃ → [the surface without its Al atom and 3 F] + AlF₃(NH₃)₂", "eV": {"r²SCAN+rVV10": 0.67, "HSE06-D3(BJ)": 0.48, "rev-vdW-DF2": 0.3, "RPBE": -0.3, "ωB97M-V": 0.6}, "agreement": "The 4 methods with dispersion agree on the sign, and span 0.37 eV, or 55% of r²SCAN+rVV10's value. RPBE, without dispersion, has the opposite sign to r²SCAN+rVV10."}, {"quantity": "energy of the whole removal from the bulk crystal", "definition": "[one Al atom's share of the bulk crystal] + 2 NH₃ → AlF₃(NH₃)₂", "eV": {"r²SCAN+rVV10": 0.59, "HSE06-D3(BJ)": 0.42, "rev-vdW-DF2": 0.28, "RPBE": -0.3, "ωB97M-V": 0.54}, "agreement": "The 4 methods with dispersion agree on the sign, and span 0.31 eV, or 53% of r²SCAN+rVV10's value. RPBE, without dispersion, has the opposite sign to r²SCAN+rVV10."}], "notes": ["In the search for the surface with 1 NH₃ on its Al atom, the learned potential met a form 0.68 eV below the given one, in which a ligand was no longer bonded to the reacting atom, and which DFT didn't calculate. That form was passed over, so the state may be metastable.", "In the search for the surface with 2 NH₃ on its Al atom, the learned potential met a form 0.82 eV below its own lowest, in which a ligand was no longer bonded to the reacting atom, and which DFT didn't calculate. That form was passed over, so the state may be metastable.", "With 2 NH₃, the Al atom has moved 2.5 Å from its site."], "states": {"about": "All of these are r²SCAN+rVV10's, unless a key names another method. An atom's number is its place in the cell, and a bonded neighbour is any atom within about 1.3 times the sum of the covalent radii. A slab's gap and edges are those of the whole thin slab at its k-points, surface states and underside included, so they aren't the material's own. Where a molecule has no bound empty level, its LUMO is a state of its box. The dipole is the whole cell's, and is positive where its positive end is on top. Numbers differ from state to state. Positions are those of the reacting atom, its ligands and their bonded neighbours, or of the atoms around a vacancy, with the vacuum along +z.", "each": [{"state": "the starting surface", "formula": "Al₄₉F₁₄₇", "bonded_neighbours_Å": {"Al193": "F195 1.63, F181 1.83, F196 1.84, F194 1.84, F183 1.85"}, "bonds_that_tie_it_to_the_surface_Å": {"Al193": [1.83, 1.84, 1.84, 1.85]}, "bader_charges_e": {"Al193": 2.64}, "gap_eV": {"r²SCAN+rVV10": 6.67, "HSE06-D3(BJ)": 8.11}, "band_edges_from_the_vacuum_eV": {"r²SCAN+rVV10": {"highest_filled": -9.94, "lowest_empty": -3.27}, "HSE06-D3(BJ)": {"highest_filled": -11.13, "lowest_empty": -3.02}}, "dipole_e_Å": 0.18, "positions_Å": "F181 3.50 0.83 16.38; F183 1.04 3.36 16.57; Al193 2.30 2.06 16.99; F194 1.07 0.82 16.41; F195 2.34 2.02 18.61; F196 3.59 3.25 16.41"}, {"state": "the surface with 1 NH₃ on its Al atom", "formula": "Al₄₉NH₃F₁₄₇", "other_starts_relaxed_by_dft_lie_higher_by_eV": [0.41, 0.41, 0.42, 0.57], "bonded_neighbours_Å": {"Al193": "F195 1.63, F196 1.72, F181 1.73, N197 1.89"}, "bonds_that_tie_it_to_the_surface_Å": {"Al193": [1.72, 1.73]}, "ligands'_bonds_to_metal_atoms_Å": ["NH₃: N197–Al193 1.89"], "rise_from_its_starting_place_Å": 0.55, "bader_charges_e": {"Al193": 2.6, "N197": -1.43, "sum over the ligands": 0.04}, "gap_eV": {"r²SCAN+rVV10": 6.62, "HSE06-D3(BJ)": 8.04}, "dipole_e_Å": 1.0}, {"state": "the surface with 2 NH₃ on its Al atom", "formula": "Al₄₉N₂H₆F₁₄₇", "other_starts_relaxed_by_dft_lie_higher_by_eV": [0.01, 0.01, 0.11], "bonded_neighbours_Å": {"Al193": "F195 1.65, F181 1.82, F194 1.84, N197 1.95, N201 2.03"}, "bonds_that_tie_it_to_the_surface_Å": {"Al193": [1.82, 1.84]}, "ligands'_bonds_to_metal_atoms_Å": ["NH₃: N197–Al193 1.95", "NH₃: N201–Al193 2.03"], "rise_from_its_starting_place_Å": 0.51, "bader_charges_e": {"Al193": 2.6, "N197": -1.36, "N201": -1.25, "sum over the ligands": 0.09}, "gap_eV": {"r²SCAN+rVV10": 6.69, "HSE06-D3(BJ)": 8.1}, "band_edges_from_the_vacuum_eV": {"r²SCAN+rVV10": {"highest_filled": -8.94, "lowest_empty": -2.25}, "HSE06-D3(BJ)": {"highest_filled": -10.12, "lowest_empty": -2.02}}, "dipole_e_Å": 1.3, "positions_Å": "F181 3.53 0.80 16.40; Al193 2.63 -0.34 17.50; F194 1.20 -0.04 16.38; F195 2.29 0.54 18.86; N197 1.99 -2.14 17.87; H198 1.89 -2.28 18.87; H199 2.64 -2.86 17.52; H200 1.07 -2.35 17.44; N201 4.50 -0.99 17.97; H202 4.53 -1.34 18.92; H203 5.19 -0.25 17.93; H204 4.85 -1.76 17.37"}, {"state": "NH₃", "formula": "NH₃", "bader_charges_e": {"N1": -1.05}}, {"state": "the surface without its Al atom and 3 F", "formula": "Al₄₈F₁₄₄", "bonded_neighbours_Å": {"F180": "Al35 1.66", "F192": "Al45 1.66", "Al45": "F192 1.66, F173 1.84, F169 1.84, F182 1.85, F174 1.86, F168 1.90", "Al34": "F150 1.73, F173 1.76, F149 1.76, F148 1.76, F152 1.76", "Al47": "F146 1.73, F65 1.75, F169 1.76, F145 1.76, F175 1.76", "F182": "Al16 1.76, Al45 1.85", "Al16": "F101 1.73, F102 1.75, F100 1.76, F182 1.76, F103 1.76"}, "gap_eV": {"r²SCAN+rVV10": 6.76, "HSE06-D3(BJ)": 8.2}, "dipole_e_Å": 0.0, "positions_Å": "Al16 -2.95 3.88 14.53; Al34 3.98 3.88 14.53; Al45 0.55 3.86 14.92; Al47 0.38 0.41 14.53; F180 3.59 0.81 16.50; F182 -1.21 4.09 14.41; F192 0.24 4.27 16.49"}, {"state": "AlF₃(NH₃)₂", "formula": "AlN₂H₆F₃", "bonded_neighbours_Å": {"Al1": "F4 1.69, F2 1.69, F3 1.69, N9 2.06, N5 2.07"}, "bader_charges_e": {"Al1": 2.6, "F2": -0.9, "F3": -0.9, "F4": -0.9, "N5": -1.18, "N9": -1.17}, "homo_lumo_gap_eV": {"r²SCAN+rVV10": 7.14, "HSE06-D3(BJ)": 7.84}, "positions_Å": "Al1 8.94 8.30 7.94; F2 8.36 9.24 9.22; F3 10.03 8.97 6.83; F4 8.43 6.70 7.76; N5 10.52 7.68 9.11; H6 11.39 7.74 8.61; H7 10.39 6.71 9.40; H8 10.59 8.25 9.95; N9 7.37 8.93 6.76; H10 6.57 9.18 7.33; H11 7.08 8.20 6.12; H12 7.63 9.75 6.21"}, {"state": "AlF₃", "formula": "AlF₃", "bonded_neighbours_Å": {"Al1": "F4 1.63, F3 1.63, F2 1.63"}, "bader_charges_e": {"Al1": 2.6, "F4": -0.87}}]}, "run_times": ["r²SCAN+rVV10 relaxation in our DFT code, with the learned potential PET-MAD choosing the steps, 12 runs (192 to 204 atoms): 91 to 365 s each on 16 vCPUs (AMD EPYC, AMD EPYC 9755, Intel Xeon).", "r²SCAN+rVV10 single point in our DFT code, with a search for lower electronic states, 12 runs (192 to 204 atoms): 101 to 381 s each on 16 vCPUs (AMD EPYC, AMD EPYC 9755, Intel Xeon).", "search for low forms with the learned potential PET-MAD and D3(BJ), 7 runs (192 to 204 atoms): 2,003 to 7,269 s each on 16 vCPUs (AMD EPYC, Intel Xeon).", "search for low forms with the learned potential PET-MAD and D3(BJ) (196 atoms): 4,768 s on 32 vCPUs (AMD EPYC).", "rev-vdW-DF2 single point in our DFT code, with a search for lower electronic states, 5 runs (192 to 204 atoms): 74 to 175 s each on 16 vCPUs (AMD EPYC, AMD EPYC 9755).", "RPBE single point in our DFT code, with a search for lower electronic states, 5 runs (192 to 204 atoms): 61 to 159 s each on 16 vCPUs (AMD EPYC, AMD EPYC 9755, Intel Xeon).", "HSE06-D3(BJ) single point in our DFT code, with a search for lower electronic states, 2 runs (196 to 204 atoms): 17 to 18 s each on one H200.", "ωB97M-V single point in our DFT code, with a search for lower electronic states, 2 runs (196 to 204 atoms): 48 to 52 s each on one H200.", "HSE06-D3(BJ) single point in our DFT code, with a search for lower electronic states (200 atoms): 21 s on one H100.", "ωB97M-V single point in our DFT code, with a search for lower electronic states (200 atoms): 58 s on one H100.", "search for a molecule's low forms with the learned potential OrbMol-v2, 3 runs (4 to 12 atoms): 17 to 33 s each on 8 vCPUs (AMD EPYC).", "r²SCAN+rVV10 relaxation of a molecule in our DFT code, with the learned potential OrbMol-v2 choosing the steps, 3 runs (4 to 12 atoms): 13 to 33 s each on 16 vCPUs (AMD EPYC).", "r²SCAN+rVV10 single point of a molecule in our DFT code, with a search for lower electronic states, 3 runs (4 to 12 atoms): 29 to 55 s each on 8 vCPUs (AMD EPYC).", "rev-vdW-DF2 single point of a molecule in our DFT code, with a search for lower electronic states, 3 runs (4 to 12 atoms): 18 to 42 s each on 8 vCPUs (AMD EPYC).", "RPBE single point of a molecule in our DFT code, with a search for lower electronic states, 3 runs (4 to 12 atoms): 10 to 26 s each on 8 vCPUs (AMD EPYC).", "HSE06-D3(BJ) single point of a molecule in our DFT code, with a search for lower electronic states, 2 runs (4 atoms): 20 to 23 s each on 8 vCPUs (AMD EPYC).", "ωB97M-V single point of a molecule in our DFT code, with a search for lower electronic states, 2 runs (4 atoms): 63 to 68 s each on 8 vCPUs (AMD EPYC).", "HSE06-D3(BJ) single point in our DFT code, with a search for lower electronic states, 2 runs (192 atoms): 418 to 428 s each on 16 vCPUs (AMD EPYC).", "ωB97M-V single point in our DFT code, with a search for lower electronic states, 2 runs (192 atoms): 1,727 to 2,219 s each on 16 vCPUs (AMD EPYC).", "HSE06-D3(BJ) single point of a molecule in our DFT code, with a search for lower electronic states (12 atoms): 14 s on one H100.", "ωB97M-V single point of a molecule in our DFT code, with a search for lower electronic states (12 atoms): 18 s on one H200.", "r²SCAN+rVV10 single point of the bulk crystal in our DFT code, with a search for lower electronic states (8 atoms): 4 s on 16 vCPUs (AMD EPYC).", "rev-vdW-DF2 single point of the bulk crystal in our DFT code, with a search for lower electronic states (8 atoms): 4 s on 16 vCPUs (AMD EPYC).", "RPBE single point of the bulk crystal in our DFT code, with a search for lower electronic states (8 atoms): 3 s on 16 vCPUs (AMD EPYC).", "HSE06-D3(BJ) single point of the bulk crystal in our DFT code, with a search for lower electronic states (8 atoms): 42 s on 16 vCPUs (AMD EPYC).", "ωB97M-V single point of the bulk crystal in our DFT code, with a search for lower electronic states (8 atoms): 23 s on one H200."]}